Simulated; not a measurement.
{"material": "amorphous Al₅₇B₄₃ oxide", "nominal_atomic_percent": {"Al": 22.8, "B": 17.2, "O": 60.0}, "how_its_cells_were_made": "The learned potential PET-MAD-S 1.6 cooled 6 melts of about 100 atoms (starting temperature 3300 to 3700 K) at 90 to 100 K/ps, with its pressure corrected to DFT's, to 45% of their starting temperature, and then to 300 K in a few ps. VASP, in r²SCAN+rVV10 without spin, then relaxed each glass's atoms and volume at 0 K. Springs kept the hot anions from pairing. So fast a quench leaves more disorder than a real glass has, and the composition may really crystallise or unmix.", "caution": "Some of these results are doubtful; see the notes after them.", "cells": 6, "density": {"method": "The volume that VASP's r²SCAN+rVV10 gave after the learned potential's quench.", "known_error": "It was 4% from the measured density (root mean square) in 45 oxide glasses and dense films.", "g_per_cm3": 2.64}, "thermal_conductivity": {"method": "Calculated by the harmonic theory of Allen and Feldman, in r²SCAN+rVV10 without spin, by our plane-wave PAW DFT code. That relaxed each cell's atoms again at its volume, to 0.003 eV/Å, and found its force constants by perturbation theory, at 500 eV and Γ. They were interpolated to 4×4×4 wavevectors, with the long-ranged forces of the Born charges. A mode's diffusivity sums its couplings to the others by the heat flux, and we gave that sum's delta function a Gaussian's standard deviation of 1.7 meV, which is four spacings of the lower half of the modes. The modes have Bose–Einstein statistics, and the structure is frozen at every temperature. Anharmonicity, the long free paths of sound waves, any electrons' heat and a film's interfaces are left out.", "known_error": "It usually reads low, and it failed its check on films. For about 55 bulk oxide glasses at room temperature, it gave a median 0.8 of the measured value, and 0.65 to 1.1 for eight in ten. About a quarter of those were measured as diffusivities, which we multiplied by our own heat capacities. For 19 oxide and nitride films the median was 0.8 too, but that range was 0.5 to 1.6, and it predicted the changes between one laboratory's films no better than assuming none. In–Zn and In–Ga–Zn oxides read 0.45 to 0.75, and no oxide of Hf or Zr could be checked. Other temperatures are nearly unchecked, and the cold values can be much lower still, as Si₃N₄'s was at 100 K.", "numerical_tests": "In tests on three to fourteen oxide cells each, other k-points, a higher cutoff or HSE06 moved the value at 300 K by under 2%. Twice the atoms moved Al₂O₃'s by 2%, and SiO₂'s by −1 ± 8%. VASP's force constants, with our own sum, agreed within 3% in two cells.", "cautions": ["Some of these results are doubtful; see the notes after them."], "at_300_k_w_per_m_k": 1.01, "its_standard_error_over_the_cells": 0.03, "by_cell_at_300_k_w_per_m_k": {"1": 1.1, "2": 1.04, "3": 0.949, "4": 0.998, "5": 1.08, "6": 0.887}, "thermal_diffusivity_at_300_k_mm2_per_s": 0.463, "by_temperature_w_per_m_k": {"100 K": 0.439, "150 K": 0.649, "200 K": 0.807, "250 K": 0.923, "300 K": 1.01, "400 K": 1.12, "500 K": 1.19, "600 K": 1.24}, "notes_on_the_results": {"cautions": ["In cell 1, some interpolated modes away from Γ are imaginary, and are left out.", "In cell 1, halving or doubling the Gaussian changes the value at 100 K by 19%."]}}, "minimum_thermal_conductivity": {"method": "Cahill and Pohl's formula, for comparison, with the speeds of sound from Voigt's averages of VASP's r²SCAN+rVV10 elastic constants. For those a learned potential proposed how the ions follow a strain.", "known_error": "For about 75 oxides and nitrides, the value at 300 K was a median 1.0 times the measured one, and 0.7 to 1.6 for eight in ten. Such cells' Young's moduli average about a fifth under the measured ones, so the speeds are probably a tenth low.", "longitudinal_and_transverse_speeds_km_per_s": [7.01, 3.9], "at_300_k_w_per_m_k": 1.3, "at_high_temperature_w_per_m_k": 1.6}, "thermodynamics": {"method": "Our harmonic sums over the same r²SCAN+rVV10 modes of our DFT code, at constant volume.", "known_error": "They weren't checked against measurements. They leave out anharmonicity, expansion, the glass transition and the configurational entropy.", "heat_capacity_j_per_g_k": {"100 K": 0.263, "150 K": 0.434, "200 K": 0.586, "250 K": 0.716, "300 K": 0.824, "400 K": 0.986, "500 K": 1.1, "600 K": 1.17}, "vibrational_entropy_at_300_k_j_per_k_and_mole_of_atoms": 12.8, "zero_point_energy_mev_per_atom": 108.0}, "vibrations": {"method": "Our sums over the same harmonic r²SCAN+rVV10 modes and Allen–Feldman diffusivities of our DFT code, with the cells pooled. A participation ratio is 1 where all atoms share a mode's energy equally.", "known_error": "They weren't checked against measurements. In four cells of various glasses, VASP's wavenumbers agreed within about 5 cm⁻¹ (root mean square). So small a cell describes the lowest band poorly, and overstates a localised mode's participation ratio.", "columns": ["per cent of the modes", "their mean diffusivity in mm²/s", "per cent of the conductivity at 300 K", "their mean participation ratio at Γ", "per cent of the infrared intensity at Γ, by the Born charges of every cell"], "by_wavenumber_per_cm": {"0 to 100": [3.8, 0.916, 12.6, 0.3, 0.2], "100 to 200": [11.0, 0.626, 24.5, 0.42, 0.9], "200 to 300": [12.4, 0.534, 21.8, 0.43, 2.4], "300 to 400": [11.4, 0.475, 16.0, 0.42, 4.1], "400 to 500": [9.3, 0.404, 9.7, 0.4, 5.9], "500 to 600": [9.4, 0.317, 6.5, 0.37, 9.3], "600 to 700": [10.7, 0.236, 4.4, 0.3, 12.2], "700 to 800": [8.7, 0.223, 2.7, 0.28, 10.7], "800 to 900": [5.0, 0.182, 1.0, 0.17, 6.4], "900 to 1000": [3.9, 0.079, 0.3, 0.1, 4.7], "1000 to 1100": [3.2, 0.071, 0.1, 0.1, 3.8], "1100 to 1200": [1.8, 0.09, 0.1, 0.06, 5.1], "1200 to 1300": [2.6, 0.122, 0.1, 0.07, 8.9], "1300 to 1400": [2.4, 0.134, 0.1, 0.07, 7.5], "1400 to 1500": [2.3, 0.17, 0.1, 0.06, 11.3], "1500 to 1600": [1.9, 0.205, 0.1, 0.07, 6.3], "2000 to 2100": [0.1, 0.02, 0.0, 0.02, 0.3]}}, "dielectric_response": {"method": "Perturbation theory in r²SCAN+rVV10 by our DFT code, on a shifted 2×2×2 mesh, with the ions' part from the harmonic modes at Γ. One soft mode can dominate that part in a cell, so these are medians over every cell.", "known_error": "These weren't themselves checked against measurements. In 356 oxide cells both constants were a median 2% above those of a method in VASP, whose static constant erred by about 25% against measured oxides. That one was 1.6 to 1.8 times too high for five of nine films with much La or Zr, and only 0.4 to 0.6 of the four highest measured constants, those of Nb₂O₅, SrTa₂O₆, LaLuO₃ and a bismuth borate.", "electronic_dielectric_constant": 2.55, "static_dielectric_constant": 6.16, "mean_born_charges_e": {"Al": 2.8, "B": 2.18, "O": -1.68}}, "notes_on_the_results": {"caution": ["In these cells, as last relaxed in r²SCAN+rVV10 by our DFT code, boron has only two neighbours within 2 Å at 1 of 103 sites. The learned potential's fast quench often leaves such atoms, which a real glass needn't have. In r²SCAN+rVV10, cells with them typically have a harmonic mode at 1,800 to 2,100 cm⁻¹, which cells without them lack."]}, "run_times": ["r²SCAN+rVV10 relaxation, perturbation theory with a field and Allen–Feldman sums in our DFT code, 6 runs (100 atoms): 291 to 356 s each on 16 vCPUs (AMD EPYC)."]}